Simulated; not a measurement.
{"formula": "Rb3Li(SeO3)2", "space_group": "P-3m1", "property": "electric field gradients and quadrupole couplings", "method": {"name": "r²SCAN", "program": "dft", "known_error": "In our tests on 74 crystals, 83 quadrupole couplings of various elements lay typically 10% from the measured ones, and within 25% four times in five, though small ones can be far off."}, "notes": ["The gradients are for atoms at rest. Vzz is the tensor's principal value of largest size. A coupling is the size of eQVzz/h, for the isotope's tabulated quadrupole moment Q (Stone, IAEA, INDC(NDS)-0833, 2021). A site's number counts its element's sites in the structure's order.", "The remaining notes are on the crystal's structure and ground state.", "The gap in r²SCAN is typically 20 to 30% too narrow, by our tests."], "structure": {"cell": {"a": 5.945, "c": 7.279}, "sites": [["Rb", "1a", 0, 0, 0], ["Rb", "2d", "1/3", "2/3", 0.3434], ["Li", "1b", 0, 0, 0.5], ["Se", "2d", "1/3", "2/3", 0.7959], ["O", "6i", 0.1833, 0.8167, 0.6994]], "relaxed_in": "r²SCAN", "starting_structure": "a calculated one from the Alexandria database"}, "values": {"sites": {"Rb1": {"Vzz_1e21_V_per_m2": -10.8, "asymmetry": 0.0, "isotope": "87Rb", "quadrupole_coupling_size_MHz": 34.8, "highest_NQR_line_MHz": 17.4}, "Rb2": {"Vzz_1e21_V_per_m2": 6.36, "asymmetry": 0.0, "isotope": "87Rb", "quadrupole_coupling_size_MHz": 20.5, "highest_NQR_line_MHz": 10.3}, "Li": {"Vzz_1e21_V_per_m2": 0.0}, "Se": {"Vzz_1e21_V_per_m2": -32.0, "asymmetry": 0.0}, "O": {"Vzz_1e21_V_per_m2": 14.1, "asymmetry": 0.07, "isotope": "17O", "quadrupole_coupling_size_MHz": 8.75, "highest_NQR_line_MHz": 2.62}}}, "ground_state": {"method": "r²SCAN", "program": "dft", "energy_above_hull_meV_per_atom": 55, "magnetic_order": "none"}, "notes_on_the_results": {"notes": ["At Li, Vzz is under 0.005 in size, and is counted as zero."]}, "run_times": {"this_property": ["r²SCAN single point with electric field gradients (12 atoms, 240 k-points): 5 s on 4 vCPUs (AMD EPYC)."]}}